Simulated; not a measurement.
{"formula": "Cs2Ca2Si3O9", "space_group": "Pc", "property": "electric field gradients and quadrupole couplings", "method": {"name": "r²SCAN", "program": "dft", "known_error": "In our tests on 74 crystals, 83 quadrupole couplings of various elements lay typically 10% from the measured ones, and within 25% four times in five, though small ones can be far off."}, "notes": ["The gradients are for atoms at rest. Vzz is the tensor's principal value of largest size. A coupling is the size of eQVzz/h, for the isotope's tabulated quadrupole moment Q (Stone, IAEA, INDC(NDS)-0833, 2021). A site's number counts its element's sites in the structure's order.", "The remaining notes are on the crystal's structure and ground state.", "The gap in r²SCAN is typically 20 to 30% too narrow, by our tests."], "caution": "Some of these results are doubtful; see the notes after them.", "structure": {"cell": {"a": 6.654, "b": 7.52, "c": 12.297, "beta": 119.56}, "sites": [["Cs", "2a", 0, 0.1031, 0], ["Cs", "2a", 0.3901, 0.1591, 0.3739], ["Ca", "2a", 0.4391, 0.3376, 0.689], ["Ca", "2a", 0.9133, 0.4371, 0.4161], ["Si", "2a", 0.4398, 0.3572, 0.9569], ["Si", "2a", 0.6808, 0.0785, 0.1832], ["Si", "2a", 0.9866, 0.2546, 0.7175], ["O", "2a", 0.039, 0.3258, 0.611], ["O", "2a", 0.2422, 0.2266, 0.8459], ["O", "2a", 0.3134, 0.4907, 0.0071], ["O", "2a", 0.4656, 0.0446, 0.6588], ["O", "2a", 0.5737, 0.4498, 0.8925], ["O", "2a", 0.6109, 0.2124, 0.0626], ["O", "2a", 0.7937, 0.1868, 0.3118], ["O", "2a", 0.8251, 0.3704, 0.7525], ["O", "2a", 0.8855, 0.0486, 0.6819]], "relaxed_in": "r²SCAN", "starting_structure": "a guess, made by putting other elements into another crystal's structure, and relaxing or resizing it with learned potentials"}, "values": {"sites": {"Cs1": {"Vzz_1e21_V_per_m2": 8.0, "asymmetry": 0.64, "isotope": "133Cs", "quadrupole_coupling_size_MHz": 0.664, "highest_NQR_line_MHz": 0.136}, "Cs2": {"Vzz_1e21_V_per_m2": 11.6, "asymmetry": 0.86, "isotope": "133Cs", "quadrupole_coupling_size_MHz": 0.958, "highest_NQR_line_MHz": 0.189}, "Ca1": {"Vzz_1e21_V_per_m2": -3.01, "asymmetry": 0.24, "isotope": "43Ca", "quadrupole_coupling_size_MHz": 2.97, "highest_NQR_line_MHz": 0.633}, "Ca2": {"Vzz_1e21_V_per_m2": -2.84, "asymmetry": 0.84, "isotope": "43Ca", "quadrupole_coupling_size_MHz": 2.8, "highest_NQR_line_MHz": 0.555}, "Si1": {"Vzz_1e21_V_per_m2": -3.33, "asymmetry": 0.85}, "Si2": {"Vzz_1e21_V_per_m2": -3.92, "asymmetry": 0.58}, "Si3": {"Vzz_1e21_V_per_m2": -4.2, "asymmetry": 0.46}, "O1": {"Vzz_1e21_V_per_m2": 4.11, "asymmetry": 0.26, "Vzz_axis": "towards a neighbouring Si", "isotope": "17O", "quadrupole_coupling_size_MHz": 2.54, "highest_NQR_line_MHz": 0.753}, "O2": {"Vzz_1e21_V_per_m2": 7.62, "asymmetry": 0.24, "Vzz_axis": "at 21° to its shortest bond (to Si)", "isotope": "17O", "quadrupole_coupling_size_MHz": 4.72, "highest_NQR_line_MHz": 1.4}, "O3": {"Vzz_1e21_V_per_m2": 4.36, "asymmetry": 0.16, "Vzz_axis": "towards a neighbouring Si", "isotope": "17O", "quadrupole_coupling_size_MHz": 2.7, "highest_NQR_line_MHz": 0.806}, "O4": {"Vzz_1e21_V_per_m2": 3.86, "asymmetry": 0.22, "Vzz_axis": "towards a neighbouring Si", "isotope": "17O", "quadrupole_coupling_size_MHz": 2.39, "highest_NQR_line_MHz": 0.71}, "O5": {"Vzz_1e21_V_per_m2": 4.35, "asymmetry": 0.23, "Vzz_axis": "towards a neighbouring Si", "isotope": "17O", "quadrupole_coupling_size_MHz": 2.69, "highest_NQR_line_MHz": 0.799}, "O6": {"Vzz_1e21_V_per_m2": 8.95, "asymmetry": 0.18, "Vzz_axis": "at 13° to its shortest bond (to Si)", "isotope": "17O", "quadrupole_coupling_size_MHz": 5.54, "highest_NQR_line_MHz": 1.65}, "O7": {"Vzz_1e21_V_per_m2": 4.03, "asymmetry": 0.29, "Vzz_axis": "towards a neighbouring Si", "isotope": "17O", "quadrupole_coupling_size_MHz": 2.49, "highest_NQR_line_MHz": 0.736}, "O8": {"Vzz_1e21_V_per_m2": 4.18, "asymmetry": 0.12, "Vzz_axis": "towards a neighbouring Si", "isotope": "17O", "quadrupole_coupling_size_MHz": 2.59, "highest_NQR_line_MHz": 0.774}, "O9": {"Vzz_1e21_V_per_m2": 8.08, "asymmetry": 0.14, "Vzz_axis": "at 19° to its shortest bond (to Si)", "isotope": "17O", "quadrupole_coupling_size_MHz": 5.0, "highest_NQR_line_MHz": 1.49}}}, "ground_state": {"method": "r²SCAN", "program": "dft", "energy_above_hull_meV_per_atom": 0, "magnetic_order": "none"}, "notes_on_the_results": {"notes": ["By Löwdin's projections, O2's p orbital along the axis of Vzz holds 1.60 electrons, and the two across it 1.78 each on average; O6's p orbital along the axis of Vzz holds 1.59 electrons, and the two across it 1.80 each on average; O9's p orbital along the axis of Vzz holds 1.59 electrons, and the two across it 1.79 each on average. These counts move charge from anions to cations, so they compare only between sites with like neighbours, and to about 0.03 electron. In our tests such counts followed large changes of a gradient, but not always those of about 10%.", "Where the asymmetry is near 1, Vzz's sign and axis say little."]}, "run_times": {"this_property": ["r²SCAN single point with electric field gradients (32 atoms, 72 k-points): 30 s on 16 vCPUs (Intel Xeon).", "r²SCAN single point (32 atoms, 72 k-points): 34 s on 16 vCPUs (Intel Xeon).", "Together these used 17 vCPU-minutes."]}}